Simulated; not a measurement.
{"property": "capture of carriers at a defect's level", "host": "Hf₀.₅Zr₀.₅O₂ in hafnia's polar orthorhombic form, with Hf and Zr in alternate (001) planes", "formula": "HfZrO4", "space_group": "Pc", "defect": "Ga on a site of Hf next to Ta on a site of Hf", "symbol": "Ga_Hf–Ta_Hf", "level": "(+2/+1)", "method": "Every value is calculated by DFT, and not measured, in our plane-wave PAW DFT code. Each is under its method's name: the screened hybrid HSE06; DD-r²SCAN, which is r²SCAN with a share of 1/ε∞ = 0.205 of unscreened exact exchange; the middle-range hybrid HISS; or plain r²SCAN, whose gap is too narrow. The cell has 144 sites, on r²SCAN's lattice, with one mean-value k-point and smooth cutoffs centred on 510 eV (HSE06 and HISS) and 540 eV (DD-r²SCAN and r²SCAN). Each charge's start came from a search of many sites, shapes and spins in r²SCAN and HSE06, on an earlier build. HSE06 relaxed those starts. To find two states that a downhill path joins, one charge's structure is then given the other charge and relaxed. Each method relaxed both states at those spins, and followed each along the line through the minima, with closed shells kept unpolarised. Lower electronic states were searched for at both minima's structures, and not at the other points. The points take a looser SCF tolerance than the default, which moved a test's energy by under 0.2 meV. Where the carrier leaves its orbital on the defect, the difference of the two curves is extended as a straight line. Levels have Kumagai and Oba's correction (Phys. Rev. B 89, 195205), and count from that method's own band edges. The ions beyond the cell are added, as a second vibration that a point charge displaces, to the relaxation energies, Huang–Rhys factors, light, barriers and cross-sections. Cross-sections follow Alkauskas, Yan and Van de Walle (Phys. Rev. B 90, 075202), on each method's anharmonic curves. All take HSE06's electron–phonon coupling with the bands within 26 meV of the edge, uncorrected for the cell's charge, and a point charge's Sommerfeld factor at HSE06's harmonic mean mass. That analysis is by our own code. There is no spin–orbit coupling, dispersion term, vibrational entropy or narrowing of the gap by vibrations.", "lab_check": {"result": "This kind missed most of the marks that were set before it was compared with measurements. Only its levels passed. The figures are HSE06's, mostly for Si, Ge and GaN, and no gate oxide or silicon nitride was checked.", "levels": "Passed in HSE06 and DD-r²SCAN, and missed in the other two. 55 of 57 were found, and missed by 0.13 eV on average (10% of the gap), and by up to 0.67. DD-r²SCAN's missed by 0.13, HISS's by 0.18 and r²SCAN's by 0.28. Differences within a host missed by 0.14 eV, which is 90% of their mean size, though those over 0.2 eV had the right sign in 93% of pairs. The only three in oxides (Ga₂O₃ and ZnO) were all about 0.4 eV too shallow (34 to 71% of their depth). HSE06's gaps of GaN and AlN are 8% too narrow, and the other hybrids' 5 to 16% too wide. Oxides' gaps may be further off.", "relaxation_energies": "Missed. 20 were too large by 0.17 eV on average (53% of the measured mean), as an offset and not a factor, and the other hybrids' were larger still. In GaN about 0.07 eV of that comes from how the measured ones are defined. Changes within a host were good to 28%, and those over 0.1 eV had the right sign in 96% of pairs. Ten phonon energies were 37% too low, largely as they leave out the ions beyond the cell.", "light": "Missed. All 16 energies were too low, by 0.45 eV on average (17%; DD-r²SCAN's missed by 12% and HISS's by 11%) and by up to 1.3 in ZnO, though changes over 0.2 eV within a host all had the right sign. Ten widths in GaN were within 11% on average, but their order was unreliable.", "cross_sections": "Missed badly. 30 of 44 got a value. The 16 that release under three times their relaxation energy were off by a median factor of 10, and by up to 10⁵. The other 14 were off by a median factor of about 6,000, and by up to 10¹⁰ or more, nearly all too low, as were all 7 at attractive centres.", "barriers": "Missed. The cross-sections' own had a value for only 11, which missed by 0.02 eV on average, or as much as their size. Of the 16 classical barriers on the curves, 8 were under 0.1 eV, and the rest were 0.12 to 2.3 eV. So a high barrier or a small cross-section here doesn't show that the real capture is slow."}, "known_error": "A random sample, of 69 levels of 25 defects, was repeated in HSE06 in a cell about twice as large, at one k-point. In gaps over 2 eV the levels moved by 0.3% of the gap on average, the relaxation energies by 1.5% of their mean and the barriers by 5% of theirs. In narrower gaps those were 1.3%, 7% and 27%, the last mostly in a few cases. Cross-sections typically moved under twofold, but at worst by over 10⁵ (in Ge). By the later, fuller set of those repeats, about one in nine distances between the minima, and one in seven Huang–Rhys factors, moved by 10% or more. Searching 26 crossings in all coordinates changed their barriers by about 20% of their mean, and lowered 5 by over 0.1 eV. In a small cell, VASP's HSE06 repeated 172 sums of the two relaxation energies to 0.3% of their mean in the wider gaps, and to 0.5% in the narrower. In one more it ended in another electronic state, and was 55% higher. A barrier that rests on an extended curve is rough. Searching 61 defects again, with three times the random moves, found a lower state at 7 of their 183 stable charges (4%).", "definitions": "Q is the mass-weighted distance along the straight line from the higher charge's minimum (x = 0) to the lower's (x = 1). A charge's relaxation energy is its energy at the other's structure above its own minimum. Its phonon energy is from the cell's curvature along Q about that minimum, and its Huang–Rhys factor counts the phonons in its relaxation. A barrier on the curves is the least classical energy at which the two states meet, with the carrier at its band's edge. Tunnelling or a crossing off the line can make a real activation energy far lower, and a repulsive centre's field adds to it. Marcus's is (released − λ)²/4λ, for the mean relaxation energy λ, where the two are within twofold. A capture is inverted if it releases more than the final charge's relaxation energy. Light's energies are vertical ones, between the level and that band's edge. They're given where they lie in the gap and both charges keep the carrier on the defect, and don't show that it glows. A width is at half height, for a Gaussian. It takes one vibration along the line for all those in the cell, and so is narrower than they would give wherever soft and stiff ones both take part. A cross-section is for direct capture by many phonons alone, into one final structure, and is the coefficient over √(3kT/m), with the density-of-states mass. It leaves out capture through excited or hydrogen-like states, other vibrations, Auger capture and light, so a real one can be far larger. The carrier is taken to be in its band, though many oxides trap holes by themselves. A host's atom between the sites, with an empty site beside it, has sometimes just swung aside by about 1 Å, with its bonds whole. A small v is a vacancy.", "notes_with_values_in_HSE06_unless_they_name_another_method": ["In this host HSE06 traps a hole with no defect, about 0.35 eV from its band's edge. So a defect binds one only by as much as its level is deeper than that.", "Some of these results are doubtful; see the notes after them."], "band_gap_eV": {"HSE06": 5.62, "DD-r²SCAN": 6.33, "HISS": 6.49, "r²SCAN": 4.47}, "level_above_valence_band_eV": {"HSE06": 0.5, "DD-r²SCAN": 0.92, "HISS": 1.03, "r²SCAN": -0.29}, "distance_between_the_minima_u½Å": {"HSE06": 3.33, "DD-r²SCAN": 3.37, "HISS": 3.59, "r²SCAN": 2.9}, "longest_move_of_an_atom_Å": {"HSE06": 0.23, "DD-r²SCAN": 0.23, "HISS": 0.24, "r²SCAN": 0.37}, "part_of_each_relaxation_energy_from_ions_beyond_the_cell_eV": 0.29, "states": [{"charge": 2, "net_spin_μB": 2, "structure_in_HSE06": "One Ga lies 0.30 Å from a 7-fold site of Hf, with 5 O at 1.91 to 2.03 Å. One Ta lies on a 7-fold site of Hf, with 7 O at 1.92 to 2.23 Å. Those two atoms are 3.51 Å apart.", "relaxation_is_a_rough_one_from_an_extended_curve_in": "HSE06, DD-r²SCAN and r²SCAN", "relaxation_energy_eV": {"HSE06": 1.14, "DD-r²SCAN": 1.26, "HISS": 1.38, "r²SCAN": 0.66}, "phonon_energy_meV": {"HSE06": 27, "DD-r²SCAN": 27, "HISS": 28, "r²SCAN": 18}, "Huang_Rhys_factor": {"HSE06": 35.0, "DD-r²SCAN": 39.0, "HISS": 43.0, "r²SCAN": 24.0}}, {"charge": 1, "net_spin_μB": 1, "structure_in_HSE06": "One Ga lies on a 7-fold site of Hf, with 5 O at 1.91 to 2.25 Å. One Ta lies on a 7-fold site of Hf, with 7 O at 1.92 to 2.24 Å. Those two atoms are 3.55 Å apart.", "relaxation_energy_eV": {"HSE06": 1.22, "DD-r²SCAN": 1.27, "HISS": 1.39, "r²SCAN": 0.88}, "phonon_energy_meV": {"HSE06": 29, "DD-r²SCAN": 29, "HISS": 28, "r²SCAN": 29}, "Huang_Rhys_factor": {"HSE06": 36.0, "DD-r²SCAN": 37.0, "HISS": 43.0, "r²SCAN": 24.0}}], "electron_capture": {"reaction": "Ga_Hf–Ta_Hf(+2) + e⁻ → Ga_Hf–Ta_Hf(+1)", "centre": "attractive", "energy_released_eV": {"HSE06": 5.12, "DD-r²SCAN": 5.41, "HISS": 5.47, "r²SCAN": 4.75}, "barrier_rests_on_an_extended_curve_in": "HSE06, DD-r²SCAN, HISS and r²SCAN", "barrier_on_the_curves_eV": {"HSE06": "over 2.5", "DD-r²SCAN": "over 2.5", "HISS": "over 2.5", "r²SCAN": "over 2.5"}, "Marcus's_barrier_eV": {"HSE06": "over 2.5", "DD-r²SCAN": "over 2.5", "HISS": "over 2.5", "r²SCAN": "over 2.5"}, "emitted_light_eV": {"HSE06": 3.9, "DD-r²SCAN": 4.14, "HISS": 4.08, "r²SCAN": 3.87}, "its_width_at_0_K_eV": {"HSE06": 0.49, "DD-r²SCAN": 0.5, "HISS": 0.53, "r²SCAN": 0.46}, "doubts_on_the_cross_section": "In HSE06 the capture releases over three times its relaxation energy, where one vibration gives far too little, and other routes usually take over. An attractive centre often captures much faster through its hydrogen-like states.", "direct_multiphonon_cross_section_at_300_K_cm²": {"HSE06": "under 1e-24", "DD-r²SCAN": "under 1e-24"}, "in_HSE06": {"coupling_eV_per_u½Å": 0.013, "coupling_taken_at": "Ga_Hf–Ta_Hf(+2)", "Sommerfeld_factor_at_300_K": 18.0}}, "hole_capture": {"reaction": "Ga_Hf–Ta_Hf(+1) + h⁺ → Ga_Hf–Ta_Hf(+2)", "centre": "repulsive", "energy_released_eV": {"HSE06": 0.5, "DD-r²SCAN": 0.92, "HISS": 1.03, "r²SCAN": -0.29}, "barrier_rests_on_an_extended_curve_in": "DD-r²SCAN and r²SCAN", "barrier_on_the_curves_eV": {"DD-r²SCAN": 0.02, "HISS": 0.03}, "Marcus's_barrier_eV": {"HSE06": 0.1, "DD-r²SCAN": 0.02, "HISS": 0.02, "r²SCAN": 0.36}, "absorbed_light_that_frees_the_carrier_eV": {"HSE06": 1.72, "DD-r²SCAN": 2.19, "HISS": 2.42, "r²SCAN": 0.59}, "direct_multiphonon_cross_section_at_300_K_cm²": {"HSE06": 1.8e-18, "DD-r²SCAN": 3.8e-17}, "its_range_among_the_hybrids_in_decades": 1.3, "in_HSE06": {"coupling_eV_per_u½Å": 0.013, "coupling_taken_at": "Ga_Hf–Ta_Hf(+2)", "Sommerfeld_factor_at_300_K": 0.016, "coefficient_at_300_K_cm³_per_s": 1.3e-11, "cross_section_cm²": {"150 K": 1.1e-19, "450 K": 6.6e-18}, "its_activation_energy_near_300_K_eV": 0.09}}, "agreement_between_methods": {"the_level_lies": {"in the gap's lower half": "HSE06, DD-r²SCAN and HISS", "outside the gap": "r²SCAN"}, "the_lower_barrier_on_the_curves_is": {"the hole's": "HSE06, DD-r²SCAN, HISS and r²SCAN"}, "the_electron's_capture_is": {"inverted": "HSE06, DD-r²SCAN, HISS and r²SCAN"}, "the_hole's_capture_is": {"not inverted": "HSE06, DD-r²SCAN, HISS and r²SCAN"}, "range_of_λ_among_the_hybrids_as_percent_of_its_mean": 16}, "atoms_in_HSE06": {"orbital_that_takes_the_carrier": "By Löwdin's projections at x = 0.5 and one k-point, which can make like atoms differ, it has 70% on O6 (mostly p) and 5% on O13 (mostly p), and 3% on the half of the atoms that is furthest from the defect.", "bonds_and_near_distances_that_change_most_Å_from_+2_to_+1": ["O7–Ga1 2.025 → 2.249", "O6–Hf1 2.461 → 2.246", "Zr1–O6 2.355 → 2.142", "O14–Zr1 2.193 → 2.316", "O6–Ga1 2.014 → 1.911", "Hf1–O16 2.050 → 2.125"], "columns": "atom | place at x = 0, in Å from the defect's middle | move to x = 1, in Å | moments at x = 0 and 1, in μB | Bader charges likewise", "nearest_atoms": ["Ga1 | 1.36 1.09 0.13 | -0.12 0.18 -0.09 | 0.01 0.01 | 2.04 2.02", "Ta1 | -1.36 -1.09 -0.13 | -0.02 -0.01 0.01 | 0.00 0.00 | 3.12 3.12", "O1 | -0.06 0.22 1.05 | -0.02 0.04 -0.03 | 0.00 0.00 | -1.35 -1.35", "O2 | -2.22 -2.67 -0.81 | -0.01 -0.01 0.00 | 0.00 0.00 | -1.32 -1.32", "O3 | 1.85 2.29 1.56 | -0.01 -0.02 0.04 | 0.04 0.01 | -1.34 -1.35", "O4 | 2.21 0.08 -1.30 | -0.05 0.06 0.00 | 0.01 0.02 | -1.36 -1.35", "O5 | -0.51 0.08 -1.44 | -0.04 -0.05 -0.02 | 0.02 0.00 | -1.29 -1.29", "O6 | 0.53 2.67 -0.81 | -0.06 0.11 -0.03 | 0.84 0.02 | -0.80 -1.35", "O7 | 2.56 -0.13 1.21 | 0.00 -0.01 -0.01 | 0.00 0.00 | -1.37 -1.36", "O8 | -2.64 -0.14 1.12 | -0.02 -0.01 0.01 | 0.00 0.00 | -1.35 -1.36", "O9 | -0.86 -2.08 1.62 | 0.00 0.01 0.00 | 0.00 0.00 | -1.34 -1.34", "O10 | 0.34 -2.09 -0.77 | 0.00 -0.01 0.00 | 0.00 0.00 | -1.35 -1.35", "O11 | -2.98 -0.12 -1.33 | -0.03 -0.01 0.01 | 0.00 0.00 | -1.36 -1.36", "O12 | 3.37 2.33 -0.89 | -0.02 0.03 -0.02 | 0.56 0.57 | -0.99 -0.98", "O13 | -2.18 2.26 -0.84 | -0.07 -0.01 0.01 | 0.04 0.00 | -1.36 -1.38", "Hf1 | -1.42 3.96 -0.04 | 0.10 -0.06 -0.04 | 0.00 0.00 | 2.78 2.78", "Zr1 | 1.00 3.96 -2.72 | -0.03 -0.08 0.11 | 0.00 0.00 | 2.74 2.75", "O14 | 2.55 4.96 -3.91 | 0.01 0.00 0.01 | 0.00 0.00 | -1.38 -1.38", "O15 | 5.56 2.88 -0.85 | 0.00 0.00 0.00 | 0.35 0.33 | -1.17 -1.19", "O16 | -2.73 4.94 1.18 | 0.03 -0.02 -0.02 | 0.00 0.00 | -1.38 -1.38"]}, "curves_in_HSE06": {"columns": "x | Q in u½Å | the cell's energy in eV above its own minimum, of Ga_Hf–Ta_Hf(+2) | of Ga_Hf–Ta_Hf(+1). Brackets mark a point that the curve leaves out, as one charge's electrons are changing their state there or before it, and a dash one that wasn't obtained.", "points": ["-1.56 | -5.18 | 2.626 | –", "-1.17 | -3.88 | 1.417 | –", "-0.78 | -2.59 | 0.611 | (2.248)", "-0.39 | -1.29 | 0.147 | (1.567)", "0.00 | 0.00 | 0.000 | 0.935", "0.25 | 0.83 | 0.059 | 0.555", "0.50 | 1.66 | 0.230 | 0.258", "0.75 | 2.49 | 0.494 | 0.067", "1.00 | 3.33 | (0.712) | 0.000", "1.37 | 4.54 | (0.855) | 0.158", "1.70 | 5.67 | (1.292) | 0.622", "2.03 | 6.76 | – | 1.424", "2.36 | 7.85 | – | 2.629"]}, "host_crystal": {"primitive_cell_Å": ["0.0000 5.0511 0.0000", "-0.0077 0.0000 5.0781", "5.2654 0.0000 -0.0080"], "supercell_matrix": [[-2, 1, -1], [1, -2, -1], [-1, -2, 1]], "nearest_image_Å": 12.5, "means_over_directions_in_r²SCAN": {"optical_permittivity": 4.88, "static_permittivity": 23.6, "mean_longitudinal_optical_phonon_meV": 83}, "masses_of_one_band_and_valley_in_HSE06": {"electron": {"density_of_states": 1.8, "harmonic_mean": 1.8}, "hole": {"density_of_states": 2.5, "harmonic_mean": 1.7}}}, "notes_on_the_results": {"notes_with_values_in_HSE06_unless_they_name_another_method": ["The search for starts, in HSE06 or r²SCAN, met a state well under its own lowest Ga_Hf–Ta_Hf(+2), at this charge or another, in which the host had rearranged further or another defect had formed. That state wasn't taken as a start.", "This Ga_Hf–Ta_Hf(+1) lies 0.08 eV above the lowest that was found at that charge, and so is metastable. The level between the two charges' lowest states is at 0.41 eV from the valence band's edge.", "The search for starts, in HSE06 or r²SCAN, met a state well under its own lowest Ga_Hf–Ta_Hf(+1), at this charge or another, in which the host had rearranged further or another defect had formed. That state wasn't taken as a start.", "In HISS and r²SCAN an atom ended over 0.25 Å from its start, so the values are for another structure than HSE06's.", "In r²SCAN the level lies outside the gap, so one of the two charges would give up its carrier to a band.", "With no defect, this host traps two holes in HSE06 as an O–O bond, and this level is little deeper than that, if at all. "]}, "run_times": ["HSE06 relaxation and search for lower electronic states in our DFT code, 4 runs (144 atoms): 38 to 67 s each on one H100.", "HSE06 in our DFT code: both charges' relaxations, the points of both curves, and the searches for lower electronic states (144 atoms): 298 s on one H100.", "HSE06 relaxation of the perfect supercell, and band edges in the primitive cell, in our DFT code (144 atoms): 24 s on one H200.", "HSE06 electron–phonon couplings with the band edges in our DFT code (144 atoms): 109 s on one H100.", "DD-r²SCAN in our DFT code: both charges' relaxations, the points of both curves, and the searches for lower electronic states (144 atoms): 399 s on one H100.", "DD-r²SCAN relaxation of the perfect supercell, and band edges in the primitive cell, in our DFT code (144 atoms): 24 s on one H200.", "HISS in our DFT code: both charges' relaxations, the points of both curves, and the searches for lower electronic states (144 atoms): 475 s on one H100.", "HISS relaxation of the perfect supercell, and band edges in the primitive cell, in our DFT code (144 atoms): 34 s on one H200.", "r²SCAN in our DFT code: both charges' relaxations, the points of both curves, and the searches for lower electronic states (144 atoms): 1,764 s on 32 vCPUs (Intel Xeon 6975P-C).", "r²SCAN relaxation of the perfect supercell, and band edges in the primitive cell, in our DFT code (144 atoms): 17 s on 32 vCPUs (AMD EPYC)."]}